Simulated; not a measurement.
{"material": "amorphous Ge₄₁Sb₇Se₂₈S₂₄", "nominal_atomic_percent": {"Ge": 41.0, "S": 24.0, "Sb": 7.0, "Se": 28.0}, "how_its_cells_were_made": "A learned potential (a NEP) cooled 6 melts of about 100 atoms (starting temperature 1200 K) at 0.7 K/ps, under 0.3 GPa, and another, PET-MAD, annealed them. VASP, in r²SCAN+rVV10 without spin, then relaxed each glass's atoms and volume at 0 K. The melts were cooled under a load, which was chosen to bring six trial glasses near their measured densities. So fast a quench leaves more disorder than a real glass has, and the composition may really crystallise or unmix.", "cell": "Number 6 of 6. One cell's values scatter about the glass's.", "atoms_in_the_cell": {"Ge": 41, "S": 24, "Sb": 8, "Se": 28}, "structure": {"method": "A learned potential's quench, last relaxed in r²SCAN+rVV10 by our DFT code.", "cubic_cell_side_angstrom": 13.816, "positions_angstrom": {"Ge": [[2.34, 11.28, 9.8], [9.26, 2.9, 5.2], [7.27, 6.86, 5.31], [10.17, 11.54, 7.63], [13.23, 7.11, 12.11], [10.59, 13.49, 13.4], [5.24, 6.26, 4.1], [12.44, 0.03, 2.5], [8.64, 8.09, 0.27], [12.37, 9.13, 13.49], [8.55, 2.79, 7.66], [12.21, 7.24, 3.01], [5.94, 5.84, 13.82], [0.96, 8.1, 9.0], [9.62, 5.19, 10.38], [6.98, 5.68, 7.51], [3.45, 4.07, 2.06], [2.44, 6.24, 1.12], [0.38, 6.04, 6.31], [5.44, 10.83, 7.62], [0.24, 12.13, 13.41], [13.54, 1.99, 1.23], [8.54, 0.62, 4.54], [2.21, 1.84, 1.84], [3.32, 7.31, 5.25], [6.08, 5.22, 9.92], [10.6, 13.21, 3.98], [5.42, 7.33, 1.9], [3.8, 13.47, 2.1], [10.86, 8.98, 9.63], [0.75, 13.11, 3.65], [11.27, 10.25, 4.63], [3.85, 12.59, 4.68], [7.06, 13.22, 0.75], [6.03, 13.27, 7.65], [12.87, 3.56, 4.16], [12.22, 4.38, 10.04], [12.89, 12.67, 10.65], [8.57, 4.15, 3.07], [1.54, 9.42, 4.81], [8.56, 9.36, 11.87]], "S": [[7.68, 4.0, 10.9], [11.39, 1.98, 5.05], [10.87, 10.01, 11.86], [12.56, 7.36, 9.77], [12.26, 5.2, 5.79], [1.57, 7.85, 11.78], [1.92, 5.48, 4.84], [11.95, 2.1, 10.55], [4.26, 3.85, 9.83], [3.37, 8.24, 1.64], [9.93, 1.12, 1.38], [9.03, 6.19, 4.17], [6.42, 3.6, 6.86], [11.73, 12.18, 5.83], [6.04, 11.61, 11.08], [10.78, 8.23, 1.14], [9.05, 7.52, 10.33], [11.05, 13.17, 9.13], [1.87, 1.25, 4.06], [12.1, 12.19, 0.96], [5.1, 12.11, 0.55], [7.24, 9.55, 7.98], [0.16, 8.3, 6.56], [1.12, 5.37, 8.37]], "Sb": [[7.92, 9.44, 5.56], [7.88, 13.24, 11.05], [11.5, 1.65, 8.11], [0.71, 1.09, 10.01], [3.36, 4.28, 7.56], [4.31, 13.14, 11.89], [2.7, 5.67, 12.2], [11.17, 3.0, 0.31]], "Se": [[0.08, 6.33, 1.31], [1.56, 11.99, 5.67], [0.13, 10.85, 9.14], [0.11, 1.33, 7.45], [8.74, 11.77, 13.8], [6.39, 0.94, 9.42], [4.87, 3.72, 0.05], [8.3, 5.74, 0.03], [1.87, 11.9, 1.82], [3.71, 9.64, 8.76], [2.82, 11.01, 12.1], [13.17, 9.7, 3.32], [4.71, 0.58, 6.07], [13.39, 4.69, 12.19], [0.43, 0.74, 13.06], [3.03, 13.46, 9.28], [7.04, 9.07, 1.81], [10.42, 8.62, 6.09], [11.04, 4.48, 2.46], [9.46, 5.18, 7.92], [7.06, 1.11, 12.91], [4.96, 10.48, 5.3], [9.65, 11.1, 3.18], [5.02, 3.9, 3.88], [6.73, 13.7, 3.07], [8.22, 12.94, 6.51], [5.16, 6.89, 11.74], [4.32, 6.67, 7.48]]}}, "density": {"method": "The volume that VASP's r²SCAN+rVV10 gave after the learned potential's quench.", "known_error": "It was about 4% under the measured density in 32 chalcogenide glasses and films.", "g_per_cm3": 4.37}, "thermal_conductivity": {"method": "Calculated by the harmonic theory of Allen and Feldman, in r²SCAN+rVV10 without spin, by our plane-wave PAW DFT code. That relaxed the cell's atoms again at its volume, to 0.003 eV/Å, and found its force constants by perturbation theory, at 300 eV and Γ. They were interpolated to 4×4×4 wavevectors, with the long-ranged forces of the Born charges. A mode's diffusivity sums its couplings to the others by the heat flux, and we gave that sum's delta function a Gaussian's standard deviation of 0.47 meV, which is four spacings of the lower half of the modes. The modes have Bose–Einstein statistics, and the structure is frozen at every temperature. Anharmonicity, the long free paths of sound waves, any electrons' heat and a film's interfaces are left out.", "known_error": "It usually reads low, and it failed its check on changes. For about 35 chalcogenide glasses and films at room temperature, it gave a median of about 0.75 of the measured value, and 0.6 to 1.15 for eight in ten. Most bulk selenides read about 0.7, as did Ge₂Sb₂Te₅, the best-measured film, while one laboratory's films and two Te-rich glasses mostly read high. It followed the changes among bulk Ge–Ga–Se glasses, but among like tellurides it did worse than assuming none. Other temperatures are unchecked, and many such glasses soften or crystallise below 600 K.", "cautions": ["Some of these results are doubtful; see the notes after them."], "at_300_k_w_per_m_k": 0.217, "along_x_y_and_z_at_300_k_w_per_m_k": [0.265, 0.177, 0.209], "by_temperature_w_per_m_k": {"100 K": 0.186, "150 K": 0.203, "200 K": 0.211, "250 K": 0.215, "300 K": 0.217, "400 K": 0.219, "500 K": 0.22, "600 K": 0.221}, "notes_on_the_results": {"cautions": ["In this cell, some interpolated modes away from Γ are imaginary, and are left out."]}}, "dielectric_response": {"method": "Perturbation theory in r²SCAN+rVV10 by our DFT code, on one shifted k-point, with the ions' part from the harmonic modes at Γ. One soft mode can dominate that part in a cell.", "known_error": "These weren't checked against measurements, and defect levels in a quenched cell's gap can inflate them. In 99 chalcogenide cells the electronic constant was a median 6% above that of a method in VASP, and the static one 9%. In this cell, the program warned that the k-points may be too few for this response.", "electronic_dielectric_constant": 10.9, "static_dielectric_constant": 35.9, "mean_born_charges_e": {"Ge": 2.14, "S": -2.22, "Sb": 2.58, "Se": -1.97}}, "run_times": ["r²SCAN+rVV10 relaxation, perturbation theory with a field and Allen–Feldman sums in our DFT code (101 atoms): 837 s on 16 vCPUs (AMD EPYC)."]}